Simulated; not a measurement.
{"formula": "Rb2Nb3Cl9", "space_group": "C2/m", "property": "orbital make-up of the electronic states", "method": {"name": "r²SCAN+rVV10, with Löwdin's projections of the states", "program": "our DFT code", "known_error": "In our tests on 61 crystals, our DFT code and VASP agreed within 0.05 eV on a centre and 1 point on a share nine times in ten, but another choice of orbitals often changes a share by 10 to 60% of itself, and typically moves a centre by 0.1 eV, or by 0.3 for an early metal's d and 0.7 for a metal's p."}, "notes": ["Our DFT code projects the states on free atoms' orbitals, made orthogonal by Löwdin's method, and our own script averages over energy, so counts and shares are approximate.", "A shell's centre is the mean energy of the middle 80% of its filled states, over all its element's atoms, and its marks are the means around their 10% and 90% points. Its count includes its share of the bonds, so a formally empty shell has one too.", "Energies are from the valence-band top, and states are counted down to −17 eV. A shell may have gaps between its marks, so its centre is a mean and needn't be a level. Weight in a distant band can pull a mark far out, and the centre too.", "The shares of the highest filled and the lowest empty state are means over any states that are degenerate with them. Those within 0.3 eV can differ, since a flatter band nearby can outweigh that state.", "The rest of the states lies in shells that aren't named, such as most elements' outer s, or in no orbital, as between the atoms. Most metals' empty p shells aren't projected on, so their neighbours' counts and shares take in part of that weight.", "These states are calculated without spin–orbit coupling, which would split Rb 4p.", "The remaining notes are on the crystal's structure and ground state.", "The gap of a halide in r²SCAN+rVV10 is typically 25 to 35% too narrow, by our tests."], "structure": {"cell": {"a": 10.658, "b": 16.055, "c": 9.654, "beta": 117.75}, "sites": [["Rb", "8j", 0.0988, 0.1551, 0.322], ["Nb", "4i", 0.3973, 0, 0.1376], ["Nb", "8j", 0.1367, 0.4091, 0.1413], ["Cl", "4g", 0, 0.2849, 0], ["Cl", "4i", 0.1738, 0, 0.6653], ["Cl", "4i", 0.2683, 0, 0.3039], ["Cl", "8j", 0.0399, 0.3918, 0.3262], ["Cl", "8j", 0.1914, 0.2056, 0.681], ["Cl", "8j", 0.218, 0.1083, 0.9953]], "relaxed_in": "r²SCAN+rVV10", "starting_structure": "a calculated one from the Materials Project"}, "values": {"filled_shells": {"Rb 4p": {"electrons_per_atom": 6.0, "centre_eV": -10.75, "lower_mark_eV": -10.8, "upper_mark_eV": -10.7}, "Nb 4d": {"electrons_per_atom": 3.8, "centre_eV": -3.08, "lower_mark_eV": null, "upper_mark_eV": -0.8}, "Cl 3p": {"electrons_per_atom": 5.4, "centre_eV": -4.2, "lower_mark_eV": -5.9, "upper_mark_eV": -2.4}}, "shares_within_0.3_eV_of_the_valence_band_top_percent": {"Nb 4d": 62, "Cl 3p": 32, "the rest": 6}, "shares_within_0.3_eV_of_the_conduction_band_bottom_percent": {"Nb 4d": 81, "Cl 3p": 15, "the rest": 4}, "shares_of_the_highest_filled_state_percent": {"Nb 4d": 62, "Cl 3p": 33, "the rest": 5}, "shares_of_the_lowest_empty_state_percent": {"Nb 4d": 81, "Cl 3p": 12, "the rest": 7}}, "ground_state": {"method": "r²SCAN+rVV10", "program": "our DFT code", "energy_above_hull_meV_per_atom": 0, "magnetic_order": "none"}, "notes_on_the_results": {"notes": ["Part of Nb 4d lies far down, among the s bands, which pull its lower mark down to −7.7 eV, so that isn't given as a value.", "The highest energy at which Rb 4p holds most of the states is −10.63 eV, and the next band begins 4.00 eV above that."]}, "run_times": {"this_property": ["Our DFT code, r²SCAN+rVV10 single point with density of states (28 atoms, 3×3×3 k-mesh, 7×7×7 k-mesh for the density of states): 91 s on 16 vCPUs (AMD EPYC)."]}}